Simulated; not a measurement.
{"formula": "Sc4InAl", "space_group": "P-6m2", "property": "relaxed structure and formation energy", "method": {"name": "r²SCAN", "program": "dft", "known_error": "On alloys and other crystals with few anions or none in our tests, it missed measured formation enthalpies by 0.05 eV per atom and volumes by 1.5% on average. Its competing phases and elements may have used any of our builds. Put on one zero, their energies agreed within 0.13 meV per atom in nine of ten, but about one magnetic run in fifty ended in another state."}, "notes": ["A learned potential took the relaxation's first steps, and DFT finished it. No distortion of lower symmetry was looked for, except any that an order of spins or orbitals brings, so the crystal may be unstable against one.", "The hull is built from a list of measured and predicted phases of these elements, in the same method. Most of those were relaxed by a learned potential and then loosely by DFT, which in a few left the potential's cell as it was.", "In our tests the cohesive energies of 22 transition metals missed by 0.4 eV per atom on average, and a compound carries its elements' errors in proportion.", "The states at the Fermi level are averaged over about 0.1 eV.", "A label such as Sc1 counts that element's sites, in the structure's order.", "The formation energy is relative to hcp Sc (ferromagnetic in r²SCAN, unlike the real metal; the moments lower that metal by about 40 meV per Sc atom), tetragonal In and fcc Al.", "Our list of phases has no other structure of this formula, so none was compared."], "caution": "Some of these results are doubtful; see the notes after them.", "structure": {"cell": {"a": 4.962, "c": 6.242}, "sites": [["Sc", "1a", 0, 0, 0], ["Sc", "1d", "1/3", "2/3", 0.5], ["Sc", "2i", "2/3", "1/3", 0.2412], ["In", "1b", 0, 0, 0.5], ["Al", "1c", "1/3", "2/3", 0]], "relaxed_in": "r²SCAN", "before_relaxation": {"source": "a calculated one from the Open Quantum Materials Database", "space_group": "P-6m2", "cell": {"a": 4.971, "c": 6.226}, "sites": [["Sc", "1a", 0, 0, 0], ["Sc", "1d", "1/3", "2/3", 0.5], ["Sc", "2i", "2/3", "1/3", 0.2436], ["In", "1b", 0, 0, 0.5], ["Al", "1c", "1/3", "2/3", 0]]}}, "values": {"formation_energy_eV_per_atom": -0.421, "energy_above_hull_meV_per_atom": 5, "cohesive_energy_eV_per_atom": 4.1, "band_gap_eV": 0.0, "states_at_fermi_level_per_eV_per_atom": 0.8, "unenhanced_sommerfeld_coefficient_mJ_per_K2_per_mol_of_atoms": 1.88, "density_g_per_cm3": 4.01, "volume_Å3_per_atom": 22.18, "magnetic_order": "ferromagnetic", "kind_of_order_is_decided_in_this_method": true, "net_moment_μB_per_formula_unit": 1.76, "dimensions_of_bonding": 3, "is_polar": false, "nearest_neighbours_Å": {"Sc–Al": 2.86, "Sc–In": 2.86, "Sc–Sc": 3.01}, "neighbours": {"Sc1": "3 Al at 2.86 Å, 2 In at 3.12 Å and 6 Sc at 3.24 Å", "Sc2": "3 In at 2.86 Å, 2 Al at 3.12 Å and 6 Sc at 3.29 Å", "Sc3": "8 Sc at 3.01 to 3.29 Å, 3 Al at 3.24 Å and 3 In at 3.29 Å", "In": "11 Sc (3 at 2.86, 2 at 3.12 and 6 at 3.29 Å)", "Al": "11 Sc (3 at 2.86, 2 at 3.12 and 6 at 3.24 Å)"}, "lowest_mixture_of_other_formulas": [{"formula": "Sc2Al", "space_group": "P6_3/mmc", "share_of_atoms": 0.5, "formation_energy_eV_per_atom": -0.376, "structure_is_from": "the Materials Project"}, {"formula": "Sc2In", "space_group": "P6_3/mmc", "share_of_atoms": 0.5, "formation_energy_eV_per_atom": -0.477, "structure_is_from": "the Materials Project"}], "energy_above_that_mixture_meV_per_atom": 5}, "notes_on_the_results": {"notes": ["The relaxed crystal is itself among the listed phases, one from OQMD.", "DFT often gives a metal weak moments that the real one lacks, so this one's may not be real."]}, "run_times": {"relaxation_and_ground_state": ["The learned potential PET-MAD, first guess at the structure, which DFT may not use (6 atoms): 12 s on 4 vCPUs (AMD EPYC).", "r²SCAN single point, 14 runs: from 7 s (6 atoms, 294 k-points, light settings) to 47 s (6 atoms, 1,152 k-points, spin-polarised) on 4 vCPUs (AMD EPYC), summing to 5.4 min.", "r²SCAN single point, 2 runs (24 atoms, spin-polarised): 26 s (72 k-points, light settings) and 87 s (288 k-points) on 16 vCPUs (AMD EPYC).", "r²SCAN relaxation, 2 runs (spin-polarised): 15 s (6 atoms, 384 k-points, 5 steps) and 79 s (24 atoms, 80 k-points, 4 steps) on 16 vCPUs (AMD EPYC).", "r²SCAN single point (6 atoms, 294 k-points, spin-polarised, light settings): 74 s on 4 vCPUs (AMD EPYC).", "r²SCAN single point with band energies (6 atoms, 1,152 k-points, bands at 150 k-points, spin-polarised): 16 s on 16 vCPUs (AMD EPYC).", "Together these used 87 vCPU-minutes."]}}